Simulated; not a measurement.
{"formula": "Ba2Pd4Ge3Sb", "space_group": "P-4m2", "property": "optical response and colour of a metal", "method": {"name": "r²SCAN", "program": "dft", "known_error": "In our tests on 21 metals, its reflectance near 633 nm missed the measured one by 4 percentage points in the median, but by 19 to 28 in copper, TiN and AuAl₂, and in an earlier test by 38 in VN."}, "notes": ["The spectrum is that of independent particles, without local fields or spin–orbit coupling. The free electrons' damping isn't calculated, but taken as 0.1 eV. The transitions between bands are smeared by 0.1 eV, and their lifetimes, which would smooth peaks and dips, are left out.", "A reflectance is a flat surface's at normal incidence, and the colour is that of its mirror reflection in daylight. They and ε are means over polarisations. The film is free-standing and has that mean ε, and the sunlight is AM1.5G. The sphere is far smaller than the wavelength, and a value for a range is a mean over photon energy.", "The lowest plasmon is taken as the first energy at which ε₁ rises through zero with an ε₂ under 2, or under 5 if that zero is sharp. The strongest peak of energy loss can lie far higher. Over 8 eV ε₁ often grazes zero, so the plasmon can be many eV wide, and another zero could have counted. Its energy hasn't been tested against measurement."], "structure": {"cell": {"a": 4.621, "c": 10.286}, "sites": [["Ba", "2g", 0, 0.5, 0.2471], ["Pd", "1a", 0, 0, 0], ["Pd", "1b", 0.5, 0.5, 0], ["Pd", "2g", 0, 0.5, 0.6348], ["Ge", "1c", 0.5, 0.5, 0.5], ["Ge", "2g", 0, 0.5, 0.8904], ["Sb", "1d", 0, 0, 0.5]], "relaxed_in": "r²SCAN", "starting_structure": "a calculated one from the Alexandria database"}, "values": {"unscreened_plasma_energy_of_free_electrons_eV": 3.89, "least_unscreened_plasma_energy_over_polarisations_eV": 2.33, "polarisation_of_plasmon_and_onset": "across c", "lowest_plasmon_eV": 12.13, "interband_onset_eV": null, "reflectance_percent": {"450 nm": 34, "550 nm": 59, "633 nm": 63, "650 nm": 63}, "permittivity_at_633_nm": {"ε1": -8.4, "ε2": 14}, "interband_ε2": {"0.5 eV": 59, "0.75 eV": 39, "1 eV": 35, "1.25 eV": 31, "1.5 eV": 22, "2 eV": 13, "3 eV": 6.8, "5 eV": 8.4}, "plasmonic_quality_−ε1/ε2_at_633_nm": 0.62, "colour_CIELAB": {"L*": 81, "a*": -3, "b*": 23, "C*": 23}, "sunlight_absorbed_by_an_opaque_piece_percent": 40, "daylight_through_a_10_nm_film_percent": 41, "width_of_hyperbolic_range_eV": 0.0, "absorption_of_a_small_sphere_in_water_um2_per_um3": {"400 to 700 nm": 29, "700 to 1350 nm": 5.1}, "mean_interband_ε2_from_800_to_2500_nm": 34}, "ground_state": {"method": "r²SCAN", "program": "dft", "energy_above_hull_meV_per_atom": 55, "magnetic_order": "none"}, "notes_on_the_results": {"notes": ["The free electrons' plasma energy is 3.89 eV (4.5 across c and 2.3 along c). The plasmon is given for light polarised across c, where the crystal conducts best. That polarisation's ε₁ first rises through zero at 2.67 eV, but with an ε₂ of 5.9 that is too damped to count as a plasmon. The lowest zero that is sharp, or has little loss, is the plasmon at 12.13 eV. By axis, the lowest plasmons are: none under 8 eV (a zero at 2.67 eV is too damped) across c and 2.85 eV (a zero at 0.41 eV is too damped) along c.", "Up to 8 eV, the mean ε₂ of the transitions between bands has a local peak of 8.4 at 5.0 eV. For light polarised across c, the ε₂ of the transitions between bands is already over 1 at 0.3 eV, the lowest energy that is looked at, so no onset is given. A clear window, in which it stays under 1 just above the plasmon, is looked for only where the plasmon lies under 5 eV.", "Between 0.5 and 5 eV, a small sphere of it in water absorbs with its most prominent peak at 2.64 eV, where its cross-section for each volume is 45 μm² per μm³ and ε is −3.1 + 4.8i for the polarisation that absorbs most. The sphere's plasmon needs ε₁ near −3.5 and a small ε₂.", "From 5.46 eV to 6.35 eV, ε₁ is negative for one polarisation and positive for another, and that is the widest of several such stretches. But to count as hyperbolic it has to be larger in size than ε₂ in both, and no such range is 0.05 eV wide. Within that stretch it comes nearest at 5.92 eV, where ε is 0.40 + 5.6i across c and −0.43 + 6.1i along c."]}, "run_times": {"this_property": ["r²SCAN single point with independent-particle optics (10 atoms, 294 k-points, 147-point k-mesh for the optics, 171 bands, k·p interpolation between the k-points): 88 s on 4 vCPUs (AMD EPYC)."]}}